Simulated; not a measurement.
{"formula": "MgS", "space_group": "R3m", "property": "point defect", "of": {"defect": "Nd on Mg's site", "site": ["Mg", "3a", 0, 0, 0.2217]}, "method": {"name": "r²SCAN supercell at one k-point, searched from several starting structures in PBEsol, corrected for its size, and set against HSE06's band edges, with the 4f electrons of Nd held in the core, as many as Nd³⁺ has", "program": "VASP 6.6.1, with our DFT code for the band edges and the permittivity, and pydefect 0.10.1 for the correction", "known_error": "This sort of defect wasn't checked systematically, but donors' levels deeper than 0.1 eV were 0.4 eV from measured ones on average, and anion vacancies' 0.6 eV; any level at which the 4f shell of Nd gains or loses an electron is missing, and so is any charge that needs one; formation energies were 0.5 eV off for Schottky and Frenkel pairs, nearly all in halides, and a like calculation of neutral oxygen vacancies was 0.8 eV off."}, "notes": ["Aligned by the mean electrostatic potential, HSE06's valence-band top lies 0.44 eV below r²SCAN's, and its conduction-band bottom 0.04 eV below r²SCAN's, whose gap is 4.13 eV with the supercell's settings. Unless it is said below, a deep level stays put while those edges move, so its depth changes by that edge's shift.", "The 4f electrons of Nd are held in the core, so any band edge, level or trapping that they would bring is left out.", "The remaining notes are on the crystal's structure and ground state.", "The gap in r²SCAN is typically 20 to 30% too narrow, by our tests."], "caution": "Some of these results are doubtful; see the notes after them.", "structure": {"cell": {"a": 4.019, "c": 29.198}, "sites": [["Mg", "3a", 0, 0, 0], ["Mg", "3a", 0, 0, 0.2217], ["Mg", "3a", 0, 0, 0.4442], ["S", "3a", 0, 0, 0.084], ["S", "3a", 0, 0, 0.306], ["S", "3a", 0, 0, 0.5282]], "relaxed_in": "r²SCAN", "starting_structure": "a calculated one from the Alexandria database"}, "values": {"host_band_gap_eV": 4.53, "stable_charges": [1, 0], "further_charges_may_be_stable": true, "transition_levels": [{"charges": "+1/0", "above_valence_band_eV": null, "below_conduction_band_eV": null}], "formation_energy_with_fermi_level_at_valence_band_top_eV": {"+1": -1.84, "0": null, "-1": 6.83}, "formation_energy_with_fermi_level_in_mid_gap_eV": 0.42, "growth_for_these_energies": {"favours_the_defect": "most", "chemical_potentials_from_elements_at_0_K_eV": {"Nd": -1.31, "Mg": 0.0}, "in_equilibrium_with": ["solid NdS from the Materials Project"]}, "unpaired_electrons_outside_4f_shells": {"+1": 0, "0": 1}}, "ground_state": {"method": "r²SCAN", "program": "our DFT code", "energy_above_hull_meV_per_atom": 26, "magnetic_order": "none"}, "notes_on_the_results": {"notes": ["Charges from +1 to −3 were calculated, in a supercell of 48 atoms whose images lie 10.6 Å apart. There, at one mean-value k-point, away from Γ, VASP relaxed 22 defect structures with PBEsol, and then, with r²SCAN, the best at each charge that the defect held. A relaxation stops, often at its first step in the second functional, once it is predicted to gain under 4 meV more in the first or 8 meV in the second, and that gain is counted. One that runs out of steps may have up to 50 meV left. The size correction (after Kumagai and Oba) uses a static permittivity of 6.2 to 6.5 by axis. Of three sites it is on the one that is lowest at a charge of +1, by 0.04 and 0.16 eV in PBEsol. Its other charges were started only there, and on another site its levels may differ.", "It isn't known whether the defect can turn negative.", "At a charge of +1, it has 4 S at 2.69 to 2.78 Å, where Mg had 4 S at 2.45 Å, and lies 0.4 Å off the site. At a charge of 0 the defect has the localised electron. 85% of its orbital is on one Nd. The Nd's 5 bonds to S, of 2.69 to 3.39 Å, change by between −0.11 and +0.11 Å.", "At a charge of −1 it or the atoms near it can rearrange, but the best such structure that was found misses being stable by 0.62 eV where it comes nearest: it has 4 S at 2.71 to 2.90 Å, where Mg had 4 S at 2.45 Å, and lies 0.4 Å off the site.", "The following capture's numbers are only for information, and aren't settled, since the energy of one of its two charges isn't. At a charge of 0 the defect can capture a hole from the valence-band top, which frees 3.53 eV. The atoms then move, by 2.5 amu^½ Å in mass-weighted distance, and give 0.45 eV to phonons, so the emission peaks at 3.08 eV. Of that relaxation, 0.20 eV is the correction for the cell's size, mostly for the ions' polarisation beyond it. The motion and its forces are only those within the cell. By the forces that set off that motion, the phonons' mean energy is 38 meV, and so the Huang–Rhys factor is 12. That makes the band 0.31 eV wide at half its height in the cold, and 0.39 eV at 300 K. The two states' parabolas cross 5.3 eV up, which is the classical barrier to capture without light. Any error in HSE06's gap passes into these energies.", "At a charge of 0 the electron settles deeply on Nd, whose empty d levels r²SCAN may put far too low, so that charge's energy and levels aren't settled.", "These numbers aren't settled, and are only for information. With the Fermi level at the valence-band top, the formation energy came out at 1.69 eV at a charge of 0. A localised carrier's energy is from an orbital of the distorted cell without it, and moves with its band edge from r²SCAN to HSE06. Counted from the valence-band top, the runs put the level (+1/0) at 3.53 eV.", "With the Fermi level at the valence-band top, the formation energy is 11.97 eV at a charge of −2 and 17.57 eV at −3. By these runs those charges are never stable, and in a larger cell the defect may not keep them.", "With the Fermi level less than 1.84 eV above the valence-band top its energy is below zero, so it would form until it had pushed the Fermi level back.", "Only the nearest neighbours are listed, so longer bonds may be left out. HSE06 often makes so wide a gap too narrow, by a few tenths of an eV or, in the widest, by over 2 eV, so levels may lie further from one edge or both than is given, and one just inside the true gap may be missed. The edges' error also passes into the formation energies of charged states, and of those with a shallow or localised carrier.", "The remaining notes are on the crystal's structure and ground state.", "The crystal lies 26 meV per atom above another structure of this formula, a measured one (COD 9008672) in space group Fm-3m."]}, "run_times": {"this_property": ["Our DFT code, r²SCAN single point (6 atoms, 100 k-points): 4 s on 4 vCPUs (AMD EPYC).", "Our DFT code, HSE06 single point with band energies (6 atoms, 49 k-points, bands at 1 k-point): 17 s on 16 vCPUs (AMD EPYC).", "Our DFT code, r²SCAN single point with band energies (6 atoms, 147 k-points, bands at 4 k-points): 5 s on 4 vCPUs (AMD EPYC).", "Our DFT code, r²SCAN DFPT Γ-point phonons, permittivity and Born charges with their ground state (6 atoms, 100 k-points, further k-points of its own for the field's response): 11 s on 16 vCPUs (AMD EPYC).", "pydefect, finite-size charge corrections, 32 runs: 2 to 3 s each on 4 vCPUs, summing to 70 s.", "Its runs, timed or not, include those on the perfect crystal, and any on an element, but not those behind its hull of competing phases."]}}